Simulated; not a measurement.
{"material": "amorphous Hf₀.₆Sc₀.₄O₁.₈ on monolayer MoTe₂", "family": "amorphous insulators on monolayer channels", "design": {"channel": "MoTe2", "host": "Hf", "guest": "Sc", "share": 0.4, "nitrogen": 0}, "what": "one periodic stack of amorphous Hf₀.₆Sc₀.₄O₁.₈ and monolayer MoTe₂, with two interfaces", "formula": "Hf30Mo12Sc20H8O94Te24", "method": "A stack is periodic, with one perfect trigonal prismatic sheet of 12 formula units between the two faces of a film of the insulator. The film was melted and quenched alone by the learned potential PET-MAD, with every mass set to 25 u, and four hydrogens on each face, which extra anions balance (two H₂O in an oxide). Restraints kept it within 21 Å, the anions apart, and each hydrogen on an anion near its face. That potential, with D3's dispersion, laid the sheet on the film and set the stack's height. Then r²SCAN+rVV10 relaxed its atoms for up to about eight steps at Γ, and r²SCAN at one other k-point lined up the sheet and the film's middle by the potentials at their atoms. The insulator's edges are medians over 6 cells of the glass alone, which PET-MAD quenched and r²SCAN relaxed. They are from PBE0 with 1/ε∞ of exact exchange, in one snapshot of PET-MAD's zero-point and 300 K vibrations. The sheet is cut from the 2H crystal, as r²SCAN+rVV10 relaxes that. Its edges are the free sheet's in HSE06, each moved as spin–orbit coupling moves r²SCAN's. The code is our DFT code, but for the crystal, the spin–orbit shifts and the glass's ε∞, which are VASP's.", "check_against_measurements": {"summary": "This method failed its check, against 20 barriers for holes by photoemission on MoS₂ and WS₂ of one or more layers. A change of insulator was 1.31 eV off (root mean square), where 0.5 was allowed and predicting no change gives 1.28. The values were 1.0 eV off, and the worst, one each of TiO₂ and ZnO, 2.5 eV. Three changes of channel on silica were 0.95 eV off, against 0.57. Six conduction edges by internal photoemission were from 0.4 eV too low to 1.4 eV too high. These figures are from before hydrogen was tethered to the anions in the melt. The channel's gap, which the barrier for electrons subtracts, is unchecked, as are the density, the permittivity and the bonds.", "properties": {}}, "caveats": ["The barriers rest on the dipoles of the film's faces, which the potential and the assumed amount of hydrogen set, and the standard errors leave that out. The potential feels no long-range field, and nothing keeps a film unpolarised. So a stack's barriers are for the film's middle, between faces whose own can differ by 2 eV. An insulator that is grown on a sheet may meet it quite differently, and its screening of the sheet's gap isn't included.", "A stack has a gap if r²SCAN gives it over 0.3 eV at its one k-point. The others are averaged in, and the mean is unsound if they are the majority.", "By our own rule, a cell is partly crystallised if its cations' strongest Bragg peak is over half a perfect crystal's. Glassy ones have 0.15 to 0.4 of it, and some lie between.", "The hybrid's gaps of these glasses can miss those of real films by about 2 eV either way. Silica's is 9.9 eV against a measured 8.9 (Afanas'ev and Stesmans, 2000).", "The quick quench leaves defects in some films, such as molecules of water, or silicon with under four anions."], "this_stack": {"electron_barrier_ev": 2.43, "hole_barrier_ev": 2.271, "r2scan_gap_at_one_k_point_ev": 1.521}, "mean_of_all_stacks": {"electron_barrier_ev": 2.076, "hole_barrier_ev": 2.625, "percent_with_a_gap": 100.0}, "partly_crystallised": false, "strongest_bragg_peak_of_the_cations": 0.222, "closest_pair_across_without_hydrogen": {"atoms": "Te–O", "angstrom": 3.01}, "hydrogens_on_no_anion": 0, "oxygens_with_two_or_more_hydrogens": 1, "quench_ps": 14.1, "structure_from_learned_potential": {"lattice_angstrom": [[12.271, 0.0, 0.0], [-6.135, 10.627, 0.0], [0.0, 0.0, 23.787]], "sites_fractional": [["Mo", 0.1604, 0.6699, 0.0779], ["Te", 0.8277, 0.3393, 0.002], ["Te", 0.8274, 0.336, 0.1522], ["Mo", 0.3285, 0.0057, 0.0767], ["Te", 0.9895, 0.666, 0.005], ["Te", 0.9944, 0.6718, 0.154], ["Mo", 0.1596, 0.1708, 0.0753], ["Te", 0.8292, 0.8378, 0.9995], ["Te", 0.8274, 0.839, 0.1513], ["Mo", 0.3264, 0.5051, 0.0753], ["Te", 0.9944, 0.1719, 0.9996], ["Te", 0.994, 0.1697, 0.1512], ["Mo", 0.4952, 0.8417, 0.0741], ["Te", 0.1602, 0.5057, 0.0003], ["Te", 0.1619, 0.5035, 0.1532], ["Mo", 0.4945, 0.3385, 0.0761], ["Te", 0.1601, 0.0025, 0.0008], ["Te", 0.1614, 0.0058, 0.1514], ["Mo", 0.6628, 0.6727, 0.0753], ["Te", 0.3276, 0.3381, 0.0002], ["Te", 0.3253, 0.3368, 0.1502], ["Mo", 0.8284, 0.0048, 0.075], ["Te", 0.4949, 0.6721, 0.9998], ["Te", 0.4952, 0.6768, 0.1477], ["Mo", 0.6606, 0.1713, 0.0762], ["Te", 0.3249, 0.837, 0.0012], ["Te", 0.3293, 0.8391, 0.1516], ["Mo", 0.8251, 0.5032, 0.0793], ["Te", 0.4942, 0.1713, 0.0007], ["Te", 0.4949, 0.1727, 0.1522], ["Mo", 0.9932, 0.8374, 0.0773], ["Te", 0.6624, 0.5043, 0.0012], ["Te", 0.6583, 0.5058, 0.153], ["Mo", 0.9955, 0.3382, 0.0765], ["Te", 0.6624, 0.0068, 0.9991], ["Te", 0.6614, 0.0042, 0.1507], ["Hf", 0.8489, 0.4764, 0.6381], ["O", 0.4194, 0.0806, 0.7252], ["Hf", 0.6981, 0.1476, 0.3477], ["O", 0.1625, 0.3116, 0.3047], ["Hf", 0.6813, 0.5865, 0.5228], ["O", 0.4669, 0.5498, 0.253], ["O", 0.2868, 0.8433, 0.6352], ["O", 0.544, 0.9518, 0.3447], ["O", 0.3986, 0.9984, 0.4278], ["O", 0.1479, 0.4516, 0.7916], ["O", 0.3939, 0.3108, 0.7687], ["O", 0.2189, 0.555, 0.3249], ["O", 0.2872, 0.1041, 0.5233], ["Hf", 0.3443, 0.1823, 0.7048], ["O", 0.6768, 0.643, 0.8144], ["Sc", 0.1219, 0.6625, 0.3234], ["O", 0.148, 0.052, 0.7221], ["O", 0.1149, 0.8677, 0.5729], ["O", 0.924, 0.8491, 0.4151], ["Sc", 0.4317, 0.4774, 0.4608], ["Sc", 0.3663, 0.7077, 0.6396], ["Hf", 0.2012, 0.2132, 0.3684], ["O", 0.8131, 0.5637, 0.7078], ["O", 0.9788, 0.5006, 0.2949], ["Sc", 0.5835, 0.3134, 0.5722], ["Sc", 0.8446, 0.5265, 0.3361], ["Sc", 0.385, 0.1561, 0.4491], ["O", 0.6584, 0.4104, 0.7897], ["O", 0.9096, 0.9469, 0.8485], ["O", 0.1136, 0.4391, 0.6361], ["O", 0.6181, 0.5562, 0.4395], ["O", 0.5216, 0.2982, 0.4033], ["O", 0.2864, 0.4256, 0.3974], ["Hf", 0.6585, 0.8451, 0.5433], ["Hf", 0.5377, 0.8161, 0.3931], ["O", 0.7332, 0.7905, 0.7096], ["O", 0.7371, 0.3306, 0.3524], ["Hf", 0.8579, 0.201, 0.7357], ["O", 0.0452, 0.0228, 0.5527], ["O", 0.7347, 0.942, 0.6217], ["O", 0.3082, 0.529, 0.4909], ["Sc", 0.03, 0.3675, 0.3098], ["Sc", 0.091, 0.2688, 0.6499], ["O", 0.4891, 0.6357, 0.3633], ["Sc", 0.0975, 0.5016, 0.712], ["O", 0.8448, 0.3395, 0.4755], ["O", 0.4009, 0.5257, 0.7874], ["Sc", 0.4161, 0.7077, 0.7811], ["Hf", 0.741, 0.6668, 0.6585], ["O", 0.9539, 0.5391, 0.5687], ["O", 0.8877, 0.1982, 0.6331], ["O", 0.0782, 0.4643, 0.4892], ["O", 0.4817, 0.8417, 0.6989], ["O", 0.515, 0.0808, 0.5847], ["Hf", 0.5524, 0.4905, 0.7714], ["Hf", 0.4131, 0.4259, 0.6234], ["O", 0.4993, 0.814, 0.5806], ["O", 0.2694, 0.3235, 0.6857], ["O", 0.8387, 0.9277, 0.5054], ["O", 0.4969, 0.4373, 0.5446], ["O", 0.1785, 0.9457, 0.8379], ["O", 0.3803, 0.3345, 0.3235], ["Hf", 0.353, 0.9021, 0.7182], ["O", 0.0679, 0.1473, 0.4383], ["O", 0.3439, 0.7223, 0.4267], ["O", 0.3082, 0.2721, 0.4517], ["Hf", 0.9495, 0.5362, 0.4826], ["O", 0.2434, 0.6501, 0.5701], ["O", 0.2308, 0.8495, 0.3497], ["O", 0.7043, 0.7204, 0.5843], ["O", 0.2401, 0.3193, 0.5758], ["O", 0.9389, 0.7873, 0.6539], ["O", 0.0232, 0.2317, 0.5322], ["O", 0.9411, 0.8312, 0.7681], ["O", 0.0041, 0.6023, 0.7898], ["O", 0.9881, 0.7255, 0.3272], ["O", 0.2623, 0.064, 0.6348], ["O", 0.5648, 0.8836, 0.4717], ["O", 0.6943, 0.7303, 0.2791], ["O", 0.9999, 0.0769, 0.644], ["O", 0.3629, 0.8473, 0.7967], ["Sc", 0.9431, 0.2596, 0.4569], ["Hf", 0.0658, 0.0097, 0.8031], ["O", 0.2739, 0.6474, 0.7174], ["O", 0.2684, 0.0879, 0.3661], ["O", 0.1715, 0.8262, 0.7428], ["O", 0.0508, 0.2862, 0.7275], ["Hf", 0.8958, 0.0735, 0.575], ["O", 0.7162, 0.5188, 0.6065], ["O", 0.552, 0.6768, 0.5018], ["Sc", 0.8903, 0.9962, 0.4], ["Sc", 0.5442, 0.3268, 0.3241], ["Hf", 0.2355, 0.3487, 0.7708], ["O", 0.3477, 0.88, 0.5164], ["O", 0.1262, 0.7505, 0.9005], ["Hf", 0.8262, 0.4381, 0.7779], ["O", 0.7285, 0.0686, 0.5383], ["O", 0.6465, 0.1478, 0.4263], ["Hf", 0.1964, 0.5238, 0.4211], ["O", 0.1021, 0.6273, 0.4059], ["Hf", 0.1791, 0.756, 0.8214], ["O", 0.828, 0.0274, 0.7539], ["O", 0.038, 0.3662, 0.3907], ["Hf", 0.0775, 0.8991, 0.3644], ["O", 0.6833, 0.0931, 0.6992], ["O", 0.2652, 0.6532, 0.8508], ["Hf", 0.7749, 0.8228, 0.7971], ["Sc", 0.6676, 0.6551, 0.3678], ["O", 0.8721, 0.6887, 0.5113], ["O", 0.5574, 0.5334, 0.688], ["O", 0.0379, 0.0362, 0.3419], ["Sc", 0.3996, 0.0109, 0.3459], ["Sc", 0.185, 0.4622, 0.5588], ["Hf", 0.0747, 0.9684, 0.6414], ["Sc", 0.3983, 0.7194, 0.5134], ["Sc", 0.988, 0.7201, 0.725], ["O", 0.838, 0.5246, 0.4181], ["O", 0.0408, 0.6207, 0.6655], ["Sc", 0.6967, 0.1314, 0.6165], ["O", 0.5405, 0.2096, 0.499], ["Hf", 0.1746, 0.1882, 0.5136], ["O", 0.136, 0.9067, 0.4462], ["O", 0.5366, 0.155, 0.3064], ["Hf", 0.6721, 0.919, 0.7059], ["Sc", 0.5595, 0.0444, 0.4967], ["Hf", 0.2386, 0.8152, 0.4439], ["O", 0.7116, 0.4387, 0.5107], ["O", 0.7233, 0.3044, 0.6122], ["O", 0.4624, 0.2891, 0.6403], ["O", 0.8244, 0.2828, 0.8003], ["O", 0.71, 0.844, 0.3818], ["O", 0.1069, 0.7059, 0.5017], ["Hf", 0.6867, 0.3327, 0.4405], ["Hf", 0.9817, 0.8652, 0.4984], ["Hf", 0.3389, 0.4781, 0.3162], ["O", 0.6774, 0.5157, 0.3217], ["O", 0.8855, 0.3898, 0.7059], ["O", 0.8464, 0.2139, 0.2857], ["O", 0.8351, 0.1244, 0.3924], ["Hf", 0.1192, 0.7066, 0.5892], ["O", 0.1513, 0.1954, 0.8162], ["O", 0.6038, 0.8237, 0.7859], ["O", 0.3757, 0.561, 0.6112], ["Hf", 0.328, 0.9941, 0.5756], ["H", 0.6113, 0.6659, 0.2632], ["H", 0.8227, 0.2361, 0.2504], ["H", 0.6967, 0.8099, 0.2767], ["H", 0.4775, 0.4899, 0.2311], ["H", 0.2295, 0.9892, 0.87], ["H", 0.1913, 0.5227, 0.8174], ["H", 0.2461, 0.6156, 0.8877], ["H", 0.0826, 0.7954, 0.9068]]}, "structure_after_r2scan": {"lattice_angstrom": [[12.271, 0.0, 0.0], [-6.135, 10.627, 0.0], [0.0, 0.0, 23.787]], "sites_fractional": [["Mo", 0.1545, 0.7604, 0.0796], ["Te", 0.8214, 0.4256, 0.0025], ["Te", 0.8198, 0.4255, 0.1553], ["Mo", 0.3195, 0.092, 0.0793], ["Te", 0.9866, 0.761, 0.005], ["Te", 0.9862, 0.7597, 0.1548], ["Mo", 0.1525, 0.2572, 0.0772], ["Te", 0.8203, 0.9271, 0.0025], ["Te", 0.8202, 0.9278, 0.1551], ["Mo", 0.3216, 0.5924, 0.08], ["Te", 0.9856, 0.26, 0.0026], ["Te", 0.9888, 0.26, 0.1535], ["Mo", 0.4861, 0.9265, 0.0792], ["Te", 0.1555, 0.5929, 0.005], ["Te", 0.1548, 0.5937, 0.1554], ["Mo", 0.4853, 0.4252, 0.078], ["Te", 0.1531, 0.0907, 0.0023], ["Te", 0.1531, 0.0932, 0.1547], ["Mo", 0.6552, 0.7613, 0.079], ["Te", 0.3196, 0.4265, 0.0023], ["Te", 0.3156, 0.4208, 0.153], ["Mo", 0.8196, 0.0926, 0.0787], ["Te", 0.4872, 0.7596, 0.0037], ["Te", 0.4883, 0.7606, 0.1551], ["Mo", 0.6543, 0.2603, 0.0788], ["Te", 0.3191, 0.9253, 0.0033], ["Te", 0.3203, 0.9265, 0.1555], ["Mo", 0.8212, 0.5909, 0.0785], ["Te", 0.4862, 0.2583, 0.0032], ["Te", 0.4873, 0.2606, 0.1546], ["Mo", 0.9858, 0.9276, 0.0792], ["Te", 0.6543, 0.5932, 0.0029], ["Te", 0.6557, 0.592, 0.1518], ["Mo", 0.9868, 0.4268, 0.0795], ["Te", 0.6527, 0.0926, 0.0031], ["Te", 0.6534, 0.0933, 0.1544], ["Hf", 0.8509, 0.4545, 0.6372], ["O", 0.4187, 0.0551, 0.7236], ["Hf", 0.6971, 0.1271, 0.3466], ["O", 0.1652, 0.2924, 0.304], ["Hf", 0.6843, 0.5656, 0.5223], ["O", 0.4777, 0.5581, 0.2547], ["O", 0.2864, 0.8229, 0.6346], ["O", 0.5464, 0.9309, 0.3447], ["O", 0.4006, 0.9781, 0.427], ["O", 0.1526, 0.4305, 0.7906], ["O", 0.3965, 0.2882, 0.7671], ["O", 0.2215, 0.5355, 0.3241], ["O", 0.289, 0.0824, 0.5212], ["Hf", 0.3474, 0.1599, 0.7033], ["O", 0.6802, 0.6239, 0.8115], ["Sc", 0.1253, 0.6419, 0.3223], ["O", 0.1514, 0.0268, 0.7214], ["O", 0.1175, 0.8477, 0.5714], ["O", 0.9269, 0.8285, 0.4147], ["Sc", 0.4344, 0.4605, 0.459], ["Sc", 0.3673, 0.6854, 0.639], ["Hf", 0.2026, 0.1948, 0.3672], ["O", 0.8148, 0.5415, 0.7069], ["O", 0.9816, 0.48, 0.2947], ["Sc", 0.5862, 0.2932, 0.5711], ["Sc", 0.8463, 0.5072, 0.3332], ["Sc", 0.3863, 0.1368, 0.4467], ["O", 0.6603, 0.389, 0.7896], ["O", 0.9149, 0.9241, 0.847], ["O", 0.1191, 0.4196, 0.6365], ["O", 0.6216, 0.5342, 0.4396], ["O", 0.5216, 0.2788, 0.4004], ["O", 0.2881, 0.4063, 0.3961], ["Hf", 0.6602, 0.8252, 0.5421], ["Hf", 0.5391, 0.795, 0.3937], ["O", 0.7361, 0.7714, 0.7069], ["O", 0.7364, 0.3117, 0.3498], ["Hf", 0.859, 0.1792, 0.7343], ["O", 0.0474, 0.0035, 0.5517], ["O", 0.7361, 0.9236, 0.6199], ["O", 0.3067, 0.5052, 0.4909], ["Sc", 0.0315, 0.3461, 0.3087], ["Sc", 0.0937, 0.2476, 0.6498], ["O", 0.4923, 0.613, 0.3667], ["Sc", 0.0993, 0.4812, 0.7123], ["O", 0.8459, 0.3213, 0.471], ["O", 0.4025, 0.5024, 0.7867], ["Sc", 0.4173, 0.685, 0.7816], ["Hf", 0.7434, 0.6458, 0.6573], ["O", 0.9562, 0.5169, 0.5681], ["O", 0.8905, 0.1782, 0.6324], ["O", 0.0769, 0.444, 0.4879], ["O", 0.4832, 0.8214, 0.6975], ["O", 0.5169, 0.0624, 0.5819], ["Hf", 0.5541, 0.4689, 0.7703], ["Hf", 0.4145, 0.4038, 0.6225], ["O", 0.5005, 0.7933, 0.5796], ["O", 0.2711, 0.2997, 0.6849], ["O", 0.8417, 0.9083, 0.5036], ["O", 0.5013, 0.4172, 0.5442], ["O", 0.1738, 0.9094, 0.8424], ["O", 0.3848, 0.3195, 0.3202], ["Hf", 0.3518, 0.8761, 0.7187], ["O", 0.0706, 0.1287, 0.4385], ["O", 0.345, 0.7005, 0.4267], ["O", 0.3114, 0.2545, 0.4511], ["Hf", 0.9446, 0.5164, 0.4819], ["O", 0.2438, 0.6265, 0.5697], ["O", 0.2319, 0.8284, 0.3495], ["O", 0.7056, 0.7, 0.5831], ["O", 0.2425, 0.2992, 0.5754], ["O", 0.9416, 0.7646, 0.652], ["O", 0.0269, 0.2153, 0.5323], ["O", 0.9438, 0.8119, 0.7647], ["O", 0.0062, 0.5775, 0.7875], ["O", 0.9905, 0.7056, 0.3261], ["O", 0.2635, 0.048, 0.632], ["O", 0.565, 0.864, 0.4716], ["O", 0.7076, 0.7297, 0.2818], ["O", 0.0019, 0.0558, 0.6429], ["O", 0.3636, 0.8233, 0.7972], ["Sc", 0.9435, 0.2398, 0.4558], ["Hf", 0.0713, 0.9832, 0.8033], ["O", 0.2749, 0.6304, 0.7175], ["O", 0.2711, 0.0692, 0.3651], ["O", 0.1718, 0.8035, 0.7445], ["O", 0.0529, 0.2631, 0.7274], ["Hf", 0.8984, 0.0549, 0.574], ["O", 0.7201, 0.4986, 0.6049], ["O", 0.5514, 0.6564, 0.4999], ["Sc", 0.8909, 0.9757, 0.4028], ["Sc", 0.5471, 0.3073, 0.3212], ["Hf", 0.2377, 0.324, 0.7701], ["O", 0.347, 0.8585, 0.5158], ["O", 0.1054, 0.6956, 0.8995], ["Hf", 0.8271, 0.4154, 0.777], ["O", 0.7319, 0.0506, 0.5364], ["O", 0.6462, 0.1296, 0.4244], ["Hf", 0.1961, 0.5025, 0.4202], ["O", 0.1047, 0.6072, 0.4044], ["Hf", 0.178, 0.7302, 0.8226], ["O", 0.8277, 0.0052, 0.7531], ["O", 0.0397, 0.3448, 0.3895], ["Hf", 0.0785, 0.8792, 0.3632], ["O", 0.6855, 0.0727, 0.6977], ["O", 0.2695, 0.6304, 0.8512], ["Hf", 0.7783, 0.8038, 0.7947], ["Sc", 0.6713, 0.6356, 0.3684], ["O", 0.8761, 0.6682, 0.5106], ["O", 0.5617, 0.5114, 0.6874], ["O", 0.0398, 0.0181, 0.3425], ["Sc", 0.3999, 0.9891, 0.3444], ["Sc", 0.1778, 0.4358, 0.5564], ["Hf", 0.0766, 0.9479, 0.6407], ["Sc", 0.3984, 0.6968, 0.5132], ["Sc", 0.9901, 0.6971, 0.7239], ["O", 0.8387, 0.5078, 0.4152], ["O", 0.0434, 0.5995, 0.6645], ["Sc", 0.6975, 0.1097, 0.6148], ["O", 0.543, 0.1938, 0.4966], ["Hf", 0.1786, 0.1686, 0.513], ["O", 0.1388, 0.8865, 0.4449], ["O", 0.5376, 0.1334, 0.3052], ["Hf", 0.6728, 0.898, 0.7045], ["Sc", 0.5606, 0.026, 0.4946], ["Hf", 0.2397, 0.7941, 0.4429], ["O", 0.7207, 0.4216, 0.5092], ["O", 0.7264, 0.2836, 0.6102], ["O", 0.4671, 0.2689, 0.6397], ["O", 0.8259, 0.2606, 0.7992], ["O", 0.7113, 0.8227, 0.3853], ["O", 0.1073, 0.6843, 0.5005], ["Hf", 0.687, 0.3154, 0.4379], ["Hf", 0.9868, 0.8452, 0.4977], ["Hf", 0.3435, 0.4613, 0.3152], ["O", 0.6777, 0.498, 0.3198], ["O", 0.8873, 0.3672, 0.7047], ["O", 0.8478, 0.1922, 0.2866], ["O", 0.8351, 0.1032, 0.3932], ["Hf", 0.1205, 0.6851, 0.5878], ["O", 0.1556, 0.1696, 0.815], ["O", 0.605, 0.801, 0.7838], ["O", 0.3851, 0.5438, 0.6128], ["Hf", 0.3289, 0.9733, 0.5748], ["H", 0.6207, 0.6754, 0.2664], ["H", 0.8229, 0.2099, 0.2506], ["H", 0.7229, 0.8146, 0.2838], ["H", 0.5084, 0.5069, 0.2381], ["H", 0.1969, 0.9318, 0.8814], ["H", 0.1954, 0.4999, 0.8172], ["H", 0.2501, 0.5933, 0.8881], ["H", 0.0374, 0.7113, 0.9078]]}, "definitions": "The barrier for holes is the channel's valence edge less the insulator's, and that for electrons is the insulator's conduction edge less the channel's. By our own rule, the glass's valence edge passes over one filled level for every 20 anions, which in oxides usually puts it 0.2 to 0.7 eV under the highest, and with nitrogen can put it further. Its conduction edge passes over up to as many empty levels that are spread over fewer than ten atoms.", "run_times": ["r²SCAN and HSE06 on the channel in our DFT code, 2 runs (3 to 12 atoms): 17 to 235 s each on 16 vCPUs (AMD EPYC, Intel Xeon).", "melt, quench and vibrations of the glass with PET-MAD, 6 runs (98 atoms): 1,134 to 1,281 s each on 4 vCPUs (Intel Xeon).", "r²SCAN relaxation of the glass in our DFT code, 6 runs (98 atoms): 154 to 332 s each on 16 vCPUs (AMD EPYC, Intel Xeon).", "levels of the glass in our DFT code, once with HSE06 and twice with dielectric-dependent PBE0, 6 runs (98 atoms): 350 to 711 s each on 16 vCPUs (AMD EPYC, Intel Xeon).", "melt and quench of the film with PET-MAD, 16 runs (152 atoms): 2,460 to 2,853 s each on 4 vCPUs (AMD EPYC).", "relaxation of the sheet on the film with PET-MAD and D3, 16 runs (188 atoms): 469 to 1,089 s each on 4 vCPUs (AMD EPYC).", "r²SCAN+rVV10 relaxation of the stack in our DFT code, 16 runs (188 atoms): 131 to 362 s each on 16 vCPUs (AMD EPYC, Intel Xeon)."]}